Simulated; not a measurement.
{"formula": "SrCo2Fe(PO4)3", "space_group": "Imma", "property": "magnetic ground state among collinear orders", "method": {"name": "r²SCAN+U (U = 2.3 eV on Co and 2.5 eV on Fe)", "program": "dft", "known_error": "On oxides and halides with a U in our tests, it told rightly whether a magnet has a net moment or is an antiferromagnet in 158 of 184, missed measured ordered moments by 0.3 μB on average, and gave an order to 10 of 11 that really have none. Its competing phases and elements may have used one too. Put on one zero, their energies agreed within 0.13 meV per atom in nine of ten, but about one magnetic run in fifty ended in another state."}, "notes": ["The moments are spins alone, and a site's is that within a sphere whose radius is about 0.4 of its atom's shortest bond.", "A label such as O1 counts that element's sites, in the structure's order.", "In our tests on oxides, the gap in r²SCAN with a U missed measured ones by 0.5 eV on average, and was about as often too wide as too narrow."], "caution": "Some of these results are doubtful; see the notes after them.", "structure": {"cell": {"a": 10.425, "b": 13.293, "c": 6.563}, "sites": [["Sr", "4e", 0, 0.25, 0.4041], ["Co", "8g", 0.25, 0.6329, 0.25], ["Fe", "4a", 0, 0, 0], ["P", "4e", 0, 0.25, 0.9102], ["P", "8g", 0.25, 0.0722, 0.25], ["O", "8h", 0, 0.1564, 0.046], ["O", "8i", 0.1172, 0.25, 0.765], ["O", "16j", 0.1386, 0.0043, 0.7957], ["O", "16j", 0.2105, 0.1359, 0.4323]], "relaxed_in": "r²SCAN+U (U = 2.3 eV on Co and 2.5 eV on Fe)", "starting_structure": "a calculated one from the Materials Cloud three-dimensional crystals database, as copied in the data set Massive Atomic Diversity"}, "values": {"magnetic_order": "antiferromagnetic", "kind_of_order_is_decided_in_this_method": true, "net_moment_μB_per_formula_unit": 0.0, "site_moments_μB": {"Co": [2.63, -2.63], "Fe": [4.03, -4.03], "O1": [0.05, -0.05], "O3": [0.05, -0.05]}, "list_of_orders": [{"order": "the ground state's order (spins opposed in all of the Co–Co pairs at 3.11 Å, all of the Co–Fe pairs at 3.55 Å and none of the Co–Co pairs at 4.83 Å)", "energy_meV_per_magnetic_atom": -28}, {"order": "Co opposed to Fe (spins opposed in none of the Co–Co pairs at 3.11 Å, all of the Co–Fe pairs at 3.55 Å and none of the Co–Co pairs at 4.83 Å)", "energy_meV_per_magnetic_atom": -26}, {"order": "spins opposed in none of the Co–Co pairs at 3.11 Å, half of the Co–Fe pairs at 3.55 Å and all of the Co–Co pairs at 4.83 Å", "energy_meV_per_magnetic_atom": -21}, {"order": "parallel spins", "energy_meV_per_magnetic_atom": 0}]}, "ground_state": {"method": "r²SCAN+U", "program": "dft", "energy_above_hull_meV_per_atom": 0}, "notes_on_the_results": {"notes": ["By their coarse meshes of k-points, the list's energies can be several meV off.", "Spins are opposed in all of the Co–Co pairs at 3.11 Å and in all of the Co–Fe pairs at 3.55 Å. The spins form alternating (010) layers, 1.8 to 3.1 Å apart.", "This is the lowest state found from 18 collinear starts. The list's distances and energies, per Co or Fe atom, are from rougher runs with fewer k-points, on the structure relaxed from parallel spins. With the two compared states relaxed and with the full k-points, this state lies 28 meV per Co or Fe atom below parallel spins. The list leaves out further states, from −20 up.", "The electrons with a U may settle in several states, and this is the lowest that a search found in this cell."]}}